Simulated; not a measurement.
{"formula": "BaLu2Te4", "space_group": "Pnma", "property": "Bader charges", "method": {"name": "r²SCAN+rVV10, with Bader's analysis of the density", "program": "our DFT code", "known_error": "In our tests on over 100 crystals, our DFT code's and VASP's mean charges of an element differed by 0.01 e in the median, and by about 0.3 e at most, in perchlorates, where our DFT code's match a calculation with all the electrons."}, "notes": ["A Bader charge is not an oxidation state: in a salt it's usually smaller, and in an alloy it also counts how the atoms share the space.", "Our own script averages the atoms' charges, and gives any maximum of the density on a bond between two like atoms of a non-metal or metalloid to those atoms.", "The values leave out spin–orbit coupling.", "The remaining notes are on the crystal's structure and ground state.", "Without spin–orbit coupling, a narrow gap in r²SCAN+rVV10 of a compound of Sb, Te, Hg or Tl can be too wide as well as too narrow.", "With spin–orbit coupling a gap in r²SCAN+rVV10 is usually too narrow, so it needn't be nearer the real one than the gap without."], "caution": "The crystal's structure or ground state is in some doubt; see the notes after the results.", "values": {"mean_charges_e": {"Ba": 1.41, "Lu": 1.82, "Te": -1.26}, "mean_basin_volumes_Å3": {"Ba": 28.2, "Lu": 15.9, "Te": 44.3}}, "structure": {"cell": {"a": 13.57, "b": 4.386, "c": 15.948}, "sites": [["Ba", "4c", 0.238, 0.25, 0.1704], ["Lu", "4c", 0.0572, 0.25, 0.3902], ["Lu", "4c", 0.0815, 0.25, 0.9037], ["Te", "4c", 0.0907, 0.25, 0.575], ["Te", "4c", 0.2962, 0.25, 0.8438], ["Te", "4c", 0.3748, 0.25, 0.5284], ["Te", "4c", 0.4718, 0.25, 0.2843]], "relaxed_in": "r²SCAN+rVV10", "starting_structure": "a measured one from the Crystallography Open Database"}, "ground_state": {"method": "r²SCAN+rVV10", "program": "our DFT code", "energy_above_hull_meV_per_atom": 0, "magnetic_order": "none"}, "notes_on_the_results": {"notes": ["The remaining notes are on the crystal's structure and ground state.", "The ground state's band edges weren't searched for again with spin–orbit coupling, so its gap with that may be too wide."]}, "run_times": {"this_property": ["Our DFT code, r²SCAN+rVV10 single point with Bader charges (28 atoms, 60 k-points): 67 s on 16 vCPUs (AMD EPYC)."]}}